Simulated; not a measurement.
{"fragment": "Ir(CH2CHCH2)", "formula": "IrC3H5", "covered_by": "N*, 6 in the cell, or 5.8 a nm²", "face": "Ir(111)", "about": "Part of a network of reactions for the thermal atomic layer deposition of Ir on itself. The slab was cut from the crystal at rev-vdW-DF2's lattice (a = 3.859 Å), and is 11.1 Å thick, with its lowest 67% of atoms held. In rev-vdW-DF2's tests of this slab with Cl, CO and an adatom, a finer k-mesh than the energies' moved an energy of adsorption by up to 0.02 eV (1.0%), a wider cell (where the site was the same) by 0.05 eV (2.3%), and more held layers by 0.06 eV (2.9%), where the percentages are of those energies' mean size.", "method": "Plane-wave PAW DFT in our DFT code. rev-vdW-DF2 made the structures and vibrations, from starts that learned potentials proposed, and r²SCAN+rVV10, optB88-vdW and RPBE are single points on those structures. optB88-vdW is close kin to rev-vdW-DF2, so their agreement shows little. RPBE has no dispersion, so it binds large fragments too weakly, to the slab and to each other. A star marks what is adsorbed. Energies are electronic, with no zero-point energy unless they say so. PET-MAD ran with D3 dispersion. The slab is Ir96, with its lowest 64 atoms held, in a cell of 1.03 nm² by 30 Å, with a dipole correction. Its k-mesh is 2×2 shifted for structures and 3×3 shifted for energies, which are extrapolated from a Gaussian smearing of 0.2 eV. Each energy had a search for lower electronic states. rev-vdW-DF2's also tested for a magnet, and the other methods have spin only where it found one. In a bond or a structure the slab's atoms are marked (s) and the layer's (l), and z is from the slab's highest atom under the layer alone. Atoms count as bonded within 1.22 times the sum of their covalent radii plus 0.1 Å, and hollows of different stacking aren't told apart. Wavenumbers are with the slab held still, so by the reduced mass the stretch of a bond to one of its atoms is too low, by up to about half where that atom is much the lighter. The layer is held still too, so the stretch of a heavy atom's bond to one of its light atoms can be several times too low. The layer's copies are spectators, and whatever the equation names is added to them. Every structure has that same count, which stay whole on the slab but are arranged anew, and its energy is taken against the layer alone, as its own search arranged it, which needn't be the lowest way. What is added can squeeze the spectators into the rest of a small cell, which can cost more than on a wide face at this coverage. Only a metal atom that is added, bare or in a complex, may bond to spectators, and not if one of its ligands is their like. Any other bond to one counts as another species, and so as another step. Whether such a layer would form, or last at a process's temperature, isn't tested here.", "the_layer_alone_in_rev-vdW-DF2": {"copies_by_their_bonds": {"N to 3 Ir": 6}}, "known_errors": ["Against 9 binding energies of H, O and small molecules on Ru, Rh and Ir, derived from measurements, the mean absolute error was 0.33 eV (29% of the mean size) in rev-vdW-DF2, 0.49 (43%) in r²SCAN+rVV10, 0.33 (29%) in optB88-vdW and 0.29 (25%) in RPBE. In rev-vdW-DF2, all of them were too strong. RPBE's error is mostly that of NH₃ and two alkanes, which it binds too weakly or not at all. In rev-vdW-DF2, 7 differences between them of over 0.2 eV (0.61 on average) were 25% off, and 100% had the right sign. So rev-vdW-DF2 missed our pass mark (0.2 eV and 25%, with differences under 50% off and 85% right in sign). Trends between faces are barely tested. No measured case had a halogen, a precursor or a large ligand, or was on Mo or a compound.", "In all 26 whole reactions that were checked against tabulated enthalpies (of metal halides, carbonyls and RuO₄), all four methods put the way from the gaseous precursor to the film too far uphill, by a mean 1.6 to 1.9 eV a molecule (47% to 57% of the mean size). Their spread doesn't show this error, and how it's shared among the steps is unknown.", "That check is of clean faces. Among spectators only two values were checked, water's binding among O on Ru and CO's barrier to burning among O on Rh (with 0.44 of a layer, against the measured 0.5), and the mean absolute error was 0.18 eV (20% of the mean size) in rev-vdW-DF2, 0.33 (37%) in r²SCAN+rVV10, 0.18 (21%) in optB88-vdW and 0.27 (30%) in RPBE. These are too few for a pass.", "A lower arrangement may exist. A fragment that is no step's reactant has seldom had such a start.", "Of 161 random states and tops on covered faces, a search twice as long from another seed found one lower by over 0.1 eV for 29 (18%), by 1.12 eV at most, and only a higher one for 25. It found one for 1 of the 2 that had none.", "In 14 random cases with no spin in the narrower cells, VASP's r²SCAN+rVV10 gave the saddles' heights over their two ends within 0.008 eV of this program's on average (1.0% of their mean size), and 0.04 eV at worst."], "search": "The learned potential PET-MAD relaxed 72 starts, and then 32 changes to the lowest. Some were set aside, as it bonded to a spectator (1 start). Another learned potential relaxed the lowest again. DFT relaxed 5 of the proposed structures.", "reaction": "Ir(solid) + 3 CH4(g) → Ir(CH2CHCH2)* + 3.5 H2(g)", "its_energy_eV": {"covered": {"rev-vdW-DF2": 3.24, "r²SCAN+rVV10": 3.46, "optB88-vdW": 3.15, "RPBE": 4.07, "range": "0.92 eV, 26% of their mean size (0.31 eV without RPBE)", "signs": "agree"}, "clean": {"rev-vdW-DF2": 2.88, "r²SCAN+rVV10": 3.06, "optB88-vdW": 2.8, "RPBE": 3.53}}, "rise_from_the_clean_face_eV": {"rev-vdW-DF2": 0.36, "r²SCAN+rVV10": 0.4, "optB88-vdW": 0.35, "RPBE": 0.54, "range": "0.19 eV, 46% of their mean size (0.05 eV without RPBE)", "signs": "agree"}, "in_rev-vdW-DF2": {"bonded": "Ir to 3 Ir; Ir to a spectator's N", "bonded_on_the_clean_face": "Ir to 3 Ir", "bonds_to_the_slab_Å": {"Ir1–Ir(s)": [2.56, 2.65, 2.88]}, "own_bonds_Å": {"Ir1–C2": 2.12, "C2–H3": 1.1, "C2–H4": 1.09, "Ir1–C5": 2.11, "C2–C5": 1.43, "C5–H6": 1.09, "Ir1–C7": 2.12, "C5–C7": 1.44, "C7–H8": 1.09, "C7–H9": 1.1}, "bader_charge_e": 0.48, "bader_charges_e": {"Ir1": 0.44, "C2": -0.12, "H3": 0.05, "H4": 0.08, "C5": -0.07, "H6": 0.08, "C7": -0.1, "H8": 0.07, "H9": 0.05}, "work_function_eV": {"the_layer_alone": 6.12, "with_it": 5.02}, "wavenumbers_cm-1": "44 74 78 98 121 138 363 414 428 565 737 774 891 928 944 965 997 1153 1189 1361 1439 1442 2994 2997 3067 3093 3103", "to_the_nearest_spectators_Å": ["Ir1–N(l) 2.07", "H4–N(l) 2.54", "H6–N(l) 2.87"], "structure_Å": "Ir1 0.00 0.00 2.00; C2 0.71 -1.28 3.54; H3 1.17 -0.62 4.28; H4 1.32 -2.14 3.24; C5 -0.72 -1.36 3.45; H6 -1.24 -2.24 3.08; C7 -1.39 -0.10 3.60; H8 -2.45 -0.03 3.34; H9 -1.05 0.62 4.35; Ir(s) 1.03 1.13 -0.17; Ir(s) -0.39 -1.30 -0.17; Ir(s) -1.75 1.05 -0.02; N(l) -0.27 1.87 1.14; N(l) 2.36 -2.98 1.09; N(l) -3.21 -2.80 1.07"}, "run_times": ["a search for a fragment's layers with the learned potential PET-MAD (116 atoms): 1,474 s on 16 vCPUs (AMD EPYC).", "anneals by molecular dynamics, and relaxations with a learned potential, and not DFT (102 atoms): 120 s on one shared H100.", "relaxations with a learned potential, and not DFT, 2 runs (102 to 111 atoms): 1 to 2 s each on one shared H100.", "rev-vdW-DF2 relaxation of a slab in our DFT code, 9 runs (102 to 111 atoms): 79 to 1,067 s each on 16 vCPUs (AMD EPYC, Intel Xeon).", "rev-vdW-DF2 single point on a slab in our DFT code, with a search for lower electronic states, 4 runs (102 to 111 atoms): 42 to 716 s each on 16 vCPUs (AMD EPYC).", "a search for a fragment's poses with the learned potential PET-MAD (105 atoms): 838 s on 16 vCPUs (AMD EPYC).", "a search for a fragment's poses among spectators with the learned potential PET-MAD (111 atoms): 473 s on 16 vCPUs (Intel Xeon).", "r²SCAN+rVV10 single point on a slab in our DFT code, with a search for lower electronic states, 2 runs (102 to 111 atoms): 307 to 360 s each on 16 vCPUs (AMD EPYC, Intel Xeon).", "optB88-vdW single point on a slab in our DFT code, with a search for lower electronic states, 2 runs (102 to 111 atoms): 102 to 332 s each on 16 vCPUs (AMD EPYC, Intel Xeon).", "RPBE single point on a slab in our DFT code, with a search for lower electronic states, 2 runs (102 to 111 atoms): 78 to 93 s each on 16 vCPUs (AMD EPYC).", "rev-vdW-DF2 force constants of an adsorbate by finite differences in our DFT code, 2 runs (111 atoms): 571 to 1,450 s each on 16 vCPUs (AMD EPYC, Intel Xeon)."]}